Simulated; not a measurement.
{"formula": "AgCd2InSe4", "space_group": "I-42m", "property": "phonon spectrum", "method": {"name": "harmonic phonons by finite displacements in r²SCAN+rVV10", "program": "The DFT code for the forces and phonopy 4.13 for the interpolation, with our own scripts for the force constants and sums", "known_error": "In our tests of r²SCAN on insulators without moments, the highest optical frequency at Γ, without any longitudinal shift, was typically 1.3% from the measured one (91 crystals) and the entropy at 298 K 1.2% (62), with nine in ten within about 6 and 4%, but one soft polar mode was 30% too low."}, "notes": ["The force constants are from frozen waves at 4 distinct wavevectors, on a superlattice that is at least 12 Å across.", "The LO–TO splitting is from Born charges and ε∞ found by perturbation theory with r²SCAN.", "The optical frequencies at Γ are without the shift of the longitudinal modes.", "The sums over the modes are given whether or not the crystal survives to each temperature, and leave out anharmonicity and thermal expansion.", "An instability between the calculated wavevectors could be missed, as could a weak one to a uniform strain.", "The Debye temperature is that of a Debye spectrum with the same mean frequency, and can lie far from the usual one, which rests on the sound waves.", "The dispersion's lines are in the reciprocal axes of the conventional cell, and run from Γ up to the wave that doubles the primitive cell. A point with * is interpolated, which is least sure for the lowest branches, and can make a real mode imaginary. At ζ = 0 the longitudinal modes have their shift for that direction.", "Wavevectors q are in the reciprocal axes of the conventional cell.", "The remaining notes are on the crystal's structure and ground state.", "r²SCAN+rVV10 puts Cu's and Ag's filled d levels too high, so such a compound's gap is typically 0.6 to 1.1 eV too narrow, and can close."], "values": {"has_imaginary_modes": false, "highest_frequency_cm-1": 224, "optical_frequencies_at_gamma_cm-1": [30, 30, 47, 48, 60, 60, 119, 119, 132, 157, 158, 167, 170, 170, 179, 179, 187, 195, 208, 208, 209], "highest_longitudinal_frequency_at_gamma_cm-1": 224, "frequencies_at_zone_boundary_cm-1": {"q = (1/2, 1/2, 0)": [28, 28, 30, 30, 35, 37, 55, 55, 104, 104, 114, 120, 156, 162, 162, 171, 174, 179, 182, 194, 195, 209, 210, 212], "q = (0, 0, 1)": [28, 28, 36, 36, 37, 39, 43, 43, 88, 88, 126, 126, 157, 171, 171, 172, 176, 180, 180, 184, 200, 208, 208, 221], "q = (1/2, 0, 1/2)": [29, 31, 36, 43, 44, 49, 57, 59, 92, 92, 116, 118, 155, 160, 164, 169, 179, 182, 184, 192, 197, 206, 215, 217]}, "dispersion_cm-1": {"(ζ, 0, 0)": {"ζ = 0": [0, 0, 0, 30, 30, 47, 48, 60, 60, 119, 121, 132, 157, 158, 167, 170, 173, 179, 187, 193, 195, 209, 209, 221], "ζ = 1/4*": [19, 24, 33, 34, 43, 47, 50, 59, 59, 115, 116, 129, 157, 159, 164, 170, 173, 179, 186, 194, 196, 206, 212, 220], "ζ = 1/2*": [30, 34, 36, 37, 43, 55, 56, 56, 85, 105, 107, 122, 157, 158, 167, 168, 177, 182, 183, 194, 197, 206, 215, 217], "ζ = 3/4*": [31, 33, 35, 40, 42, 44, 48, 52, 92, 93, 115, 124, 156, 162, 169, 171, 179, 180, 184, 189, 197, 208, 212, 218], "ζ = 1": [28, 28, 36, 36, 37, 39, 43, 43, 88, 88, 126, 126, 157, 171, 171, 172, 176, 180, 180, 184, 200, 208, 208, 221]}, "(ζ, ζ, 0)": {"ζ = 0": [0, 0, 0, 30, 30, 47, 48, 60, 60, 119, 121, 132, 157, 158, 167, 170, 173, 179, 187, 193, 195, 209, 209, 221], "ζ = 1/8*": [15, 18, 30, 31, 34, 46, 49, 59, 60, 117, 118, 131, 157, 159, 165, 172, 172, 178, 187, 194, 195, 208, 209, 221], "ζ = 1/4*": [25, 31, 32, 34, 43, 51, 54, 57, 62, 113, 114, 128, 157, 162, 162, 169, 174, 178, 188, 191, 196, 208, 209, 219], "ζ = 3/8*": [29, 30, 31, 34, 39, 42, 54, 55, 86, 111, 114, 123, 156, 162, 163, 170, 175, 177, 186, 192, 195, 208, 210, 215], "ζ = 1/2": [28, 28, 30, 30, 35, 37, 55, 55, 104, 104, 114, 120, 156, 162, 162, 171, 174, 179, 182, 194, 195, 209, 210, 212]}, "(0, 0, ζ)": {"ζ = 0": [0, 0, 0, 30, 30, 47, 48, 60, 60, 119, 119, 132, 157, 167, 170, 170, 176, 179, 179, 187, 195, 209, 209, 224], "ζ = 1/4*": [9, 9, 24, 31, 31, 47, 47, 58, 58, 120, 120, 129, 157, 168, 170, 170, 175, 179, 179, 190, 194, 208, 208, 224], "ζ = 1/2*": [19, 19, 32, 32, 42, 43, 50, 53, 53, 118, 123, 123, 157, 170, 171, 171, 173, 179, 179, 191, 195, 208, 208, 223], "ζ = 3/4*": [26, 26, 34, 34, 39, 40, 47, 47, 69, 105, 125, 125, 157, 171, 171, 172, 174, 180, 180, 187, 199, 208, 208, 222], "ζ = 1": [28, 28, 36, 36, 37, 39, 43, 43, 88, 88, 126, 126, 157, 171, 171, 172, 176, 180, 180, 184, 200, 208, 208, 221]}}, "density_of_states": {"bin_width_cm-1": 20, "percent_of_modes": [1, 18, 16, 1, 3, 9, 3, 6, 17, 15, 12, 1]}, "mean_frequency_cm-1": 124, "mean_frequency_by_element_cm-1": {"Ag": 74, "Cd": 98, "In": 124, "Se": 148}, "debye_temperature_of_the_mean_frequency_K": 237, "widest_gap_cm-1": 23, "branch_groups": [{"branches": 12, "range_cm-1": [0, 132], "kinetic_energy_percent": {"Cd": 35, "Se": 28, "Ag": 22, "In": 15}}, {"branches": 12, "range_cm-1": [155, 224], "kinetic_energy_percent": {"Se": 72, "Cd": 15}}], "zero_point_energy_meV_per_atom": 23.0, "vibrational_free_energy_meV_per_atom": {"50 K": 21, "100 K": 13, "200 K": -15, "298 K": -55, "600 K": -221, "1000 K": -502}, "vibrational_entropy_J_per_K_mol_atoms": {"50 K": 9.2, "100 K": 19.6, "200 K": 34.3, "298 K": 43.7, "600 K": 60.8, "1000 K": 73.4}, "isochoric_heat_capacity_J_per_K_mol_atoms": {"50 K": 11.3, "100 K": 18.6, "200 K": 23.0, "298 K": 24.0, "600 K": 24.7, "1000 K": 24.9}, "isochoric_specific_heat_at_298_K_J_per_g_K": 0.252, "mean_on_site_force_constant_N_per_m": {"Ag": 50, "Cd": 88, "In": 141, "Se": 120}, "rms_displacement_along_one_axis_at_298_K_Å": {"Ag": 0.193, "Cd": 0.154, "In": 0.131, "Se": 0.135}, "rms_displacement_along_one_axis_at_0_K_Å": {"Ag": 0.057, "Cd": 0.049, "In": 0.044, "Se": 0.047}, "rms_displacement_by_axis_at_298_K_Å": {"Ag": {"c": 0.195, "perpendicular to c": 0.192}, "Cd": {"c": 0.156, "perpendicular to c": 0.153}, "In": {"c": 0.126, "perpendicular to c": 0.134}, "Se": {"c": 0.139, "perpendicular to c": 0.134}}}, "structure": {"cell": {"a": 6.115, "c": 11.978}, "sites": [["Ag", "2a", 0, 0, 0], ["Cd", "4d", 0, 0.5, 0.25], ["In", "2b", 0, 0, 0.5], ["Se", "8i", 0.2468, 0.2468, 0.3769]], "relaxed_in": "r²SCAN+rVV10", "starting_structure": "a calculated one from the Alexandria database"}, "ground_state": {"method": "r²SCAN+rVV10", "program": "dft", "energy_above_hull_meV_per_atom": 1, "magnetic_order": "none"}, "notes_on_the_results": {"notes": ["The zone's boundary is listed only where a wave doubles the cell. The softest mode there has 40% of its kinetic energy on Cd, 35% on Se and 20% on Ag."]}, "run_times": {"this_property": ["r²SCAN+rVV10 single point (8 atoms, 256 k-points): 24 s on 4 vCPUs (AMD EPYC).", "r²SCAN+rVV10 single point, 34 runs: from 17 s (8 atoms, 256 k-points) to 87 s (16 atoms, 128 k-points) on 16 vCPUs (AMD EPYC), summing to 21 min.", "r²SCAN DFPT permittivity and Born charges with their ground state (8 atoms, 200 k-points, further k-points of its own for the field's response): 26 s on 16 vCPUs (AMD EPYC).", "phonopy, phonon spectrum and thermal properties from given force constants (8 atoms): 2 s on 4 vCPUs (AMD EPYC).", "phonopy, phonon density of states from given force constants (8 atoms): 2 s on 4 vCPUs (AMD EPYC).", "phonopy, phonon dispersion from given force constants (8 atoms): 1 s on 4 vCPUs (AMD EPYC).", "Together these used 5.9 vCPU-hours."]}}